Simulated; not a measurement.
{"formula": "K5Pr4Si4O16F", "space_group": "I-4", "property": "band gap", "method": {"name": "HSE06, without phonons or spin–orbit coupling", "program": "our DFT code"}, "notes": ["Real 4f levels can lie within the gap, and absorb light below it.", "The remaining notes are on the crystal's structure and ground state.", "Pr is calculated as trivalent, with its 4f electrons held in the core, so their moment and levels are left out. Its PAW file is pslibrary's, regenerated with an added f projector that was set by agreement with VASP.", "Pr's filled 4f level can really lie above the anions' bands, and narrow the gap greatly. Pr₂O₃'s measured optical gap is 3.9 eV (quoted by Boust et al., arXiv:2110.00400), while in our test HSE06 gave 5.3 with Pr's 4f shell frozen."], "values": {"band_gap_eV": 6.84, "gap_type": "direct", "valence_top_at": "Γ", "conduction_bottom_at": "Γ", "least_direct_gap_eV": 6.84}, "structure": {"cell": {"a": 12.409, "c": 5.521}, "sites": [["K", "2a", 0, 0, 0], ["K", "8g", 0.0924, 0.3975, 0.5003], ["Pr", "8g", 0.1177, 0.8156, 0.4827], ["Si", "8g", 0.1042, 0.2453, 0.991], ["O", "8g", 0.0357, 0.2057, 0.7539], ["O", "8g", 0.0507, 0.1973, 0.2389], ["O", "8g", 0.116, 0.3764, 0.0046], ["O", "8g", 0.1997, 0.7737, 0.0538], ["F", "2b", 0, 0, 0.5]], "relaxed_in": "r²SCAN", "starting_structure": "a calculated one from the Materials Project"}, "ground_state": {"method": "r²SCAN", "program": "our DFT code", "energy_above_hull_meV_per_atom": 0, "band_gap_eV": 5.82, "magnetic_order_without_4f_moments": "none"}, "notes_on_the_results": {"on_the_method": {"known_error": "In our tests on 19 crystals other than halides to which it gave over 6 eV, HSE06 missed the measured gap, mostly an edge of absorption, by 0.65 eV on average, and was usually too narrow."}}, "run_times": {"this_property": ["Our DFT code, HSE06 single point with band energies (30 atoms, 24 k-points, bands at 1 k-point): 2.5 min on 16 vCPUs (AMD EPYC)."]}}